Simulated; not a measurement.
{"formula": "MgTiTeO6", "space_group": "P-31c", "property": "relaxed structure and formation energy", "method": {"name": "r²SCAN", "program": "dft", "known_error": "On oxides and halides in our tests, it missed measured formation enthalpies by 0.07 eV per atom and volumes by 1% on average. Its competing phases and elements may have used any of our builds. Put on one zero, their energies agreed within 0.13 meV per atom in nine of ten, but about one magnetic run in fifty ended in another state."}, "notes": ["A learned potential took the relaxation's first steps, and DFT finished it. No distortion of lower symmetry was looked for, except any that an order of spins or orbitals brings, so the crystal may be unstable against one.", "The values with spin–orbit coupling rest on a further run, with no atom moved. All the others leave it out.", "The hull is built from a list of measured and predicted phases of these elements, in the same method. Most of those were relaxed by a learned potential and then loosely by DFT, which in a few left the potential's cell as it was.", "In our tests the cohesive energies of 22 transition metals missed by 0.4 eV per atom on average, and a compound carries its elements' errors in proportion.", "In a wide-gap oxide of Ti, V, Nb, Ta, Mo or W, the gap in r²SCAN is typically 0 to 15% below the measured edge of absorption, by our tests."], "values": {"formation_energy_eV_per_atom": -2.255, "energy_above_hull_meV_per_atom": 54, "cohesive_energy_eV_per_atom": 5.11, "band_gap_eV": 3.01, "gap_is_direct": false, "least_direct_gap_eV": 3.05, "density_g_per_cm3": 4.88, "volume_Å3_per_atom": 11.18, "magnetic_order": "none", "formation_energy_with_spin_orbit_eV_per_atom": -2.247, "band_gap_with_spin_orbit_eV": 3.01, "least_direct_gap_with_spin_orbit_eV": 3.05, "dimensions_of_bonding": 3, "is_polar": false, "nearest_neighbours_Å": {"Te–O": 1.92, "Ti–O": 1.96, "Mg–O": 2.17}, "neighbours": {"Mg": "6 O at 2.17 Å [MgO₆ octahedron]", "Ti": "6 O at 1.96 Å [TiO₆ octahedron, angles 81 to 94°]", "Te": "6 O at 1.92 Å [TeO₆ octahedron, angles 83 to 93°]", "O": "1 Te at 1.92 Å, 1 Ti at 1.96 Å and 1 Mg at 2.17 Å"}, "shortest_distances_of_other_pairs_Å": {"Mg–Ti": 3.7}, "lowest_mixture_of_other_formulas": [{"formula": "MgTeO4", "space_group": "P2/c", "share_of_atoms": 0.667, "formation_energy_eV_per_atom": -1.775, "structure_is_from": "the Materials Project"}, {"formula": "TiO2", "space_group": "I4_1/amd", "share_of_atoms": 0.333, "formation_energy_eV_per_atom": -3.326, "structure_is_from": "the Materials Project"}], "energy_above_that_mixture_meV_per_atom": 37}, "structure": {"cell": {"a": 5.071, "c": 9.041}, "sites": [["Mg", "2b", 0, 0, 0], ["Ti", "2c", "1/3", "2/3", 0.25], ["Te", "2d", "2/3", "1/3", 0.25], ["O", "12i", 0.0061, 0.3578, 0.6343]], "relaxed_in": "r²SCAN", "before_relaxation": {"source": "a calculated one from the Alexandria database", "space_group": "P-31c", "cell": {"a": 5.128, "c": 9.179}, "sites": [["Mg", "2b", 0, 0, 0], ["Ti", "2c", "1/3", "2/3", 0.25], ["Te", "2d", "2/3", "1/3", 0.25], ["O", "12i", 0.0048, 0.3576, 0.6344]]}}, "notes_on_the_results": {"notes": ["Through its 6 O, Mg shares corners with 6 Ti and 6 Te. Through its 6 O, Ti shares edges with 3 Te, and corners with 6 Mg. Through its 6 O, Te shares edges with 3 Ti, and corners with 6 Mg.", "The formation energy is relative to hcp Mg, ω-Ti (lower in r²SCAN than its usual form), trigonal Te and O₂ molecules.", "The crystal lies 54 meV per atom above another structure of this formula, one from our own calculations in space group P4_2nm. That structure has a formation energy of −2.310 eV per atom and 10.8 Å³ per atom, and is listed with 18 atoms in its primitive cell. On its own mesh of k-points, that structure's gap is 2.4 eV in r²SCAN.", "The TiO₂ in the mixture lies 14 meV per atom below its usual form, which is in space group P4_2/mnm (COD 9001681).", "No moments survive from a start with parallel spins.", "The band gap is indirect, from a point near k = (0.27, 0, 0) to Γ. The least direct gap lies at Γ. Here k is in the reciprocal axes of the conventional cell."]}, "run_times": {"relaxation_and_ground_state": ["The learned potential PET-MAD, first guess at the structure, which DFT may not use (18 atoms): 10 s on 4 vCPUs (AMD EPYC).", "r²SCAN single point, 3 runs (18 atoms): from 7 s (48 k-points) to 11 s (256 k-points) on 4 vCPUs (AMD EPYC), summing to 27 s.", "r²SCAN relaxation (18 atoms, 48 k-points, 6 steps): 12 s on 4 vCPUs (AMD EPYC).", "r²SCAN single point with band energies, 2 runs (18 atoms, 48 k-points): 10 s (bands at 51 k-points) and 11 s (bands at 27 k-points) on 4 vCPUs (AMD EPYC).", "r²SCAN+SOC single point with band energies (18 atoms, 48 k-points, bands at 10 k-points): 11 s on 16 vCPUs (AMD EPYC).", "Together these used 7.6 vCPU-minutes."]}}